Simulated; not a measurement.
{"formula": "Tl2IF", "space_group": "Pnma", "property": "relaxed structure and formation energy", "method": {"name": "r²SCAN+rVV10", "program": "our DFT code"}, "notes": ["The values with spin–orbit coupling rest on a further run, with no atom moved. All the others leave it out. In our tests on six compounds, our DFT code and VASP differed by 0.01 eV per atom on average in the coupling's effect on the formation energy.", "The hull is built from a list of measured and predicted phases of these elements, in the same method. Most of those were relaxed by a learned potential and then loosely by DFT, which in a few left the potential's cell as it was.", "Without spin–orbit coupling, which lowers free atoms of Tl, Pb, Bi and Po, the cohesive energy is too high.", "A label such as Tl1 counts that element's sites, in the structure's order.", "The formation energy is relative to hcp Tl, solid I₂ and F₂ molecules.", "Our list of phases has no other structure of this formula, so none was compared.", "Without spin–orbit coupling, the gap in r²SCAN+rVV10 of a halide of Tl or Pb is typically about 10% too narrow.", "With spin–orbit coupling a gap in r²SCAN+rVV10 is usually too narrow, so it needn't be nearer the real one than the gap without."], "structure": {"cell": {"a": 8.077, "b": 4.851, "c": 12.025}, "sites": [["Tl", "4c", 0.1195, 0.25, 0.2168], ["Tl", "4c", 0.1636, 0.25, 0.5564], ["I", "4c", 0.16, 0.25, 0.8721], ["F", "4c", 0.4696, 0.25, 0.1036]], "relaxed_in": "r²SCAN+rVV10", "before_relaxation": {"source": "a calculated one from the Alexandria database", "space_group": "Pnma", "cell": {"a": 9.14, "b": 4.698, "c": 12.751}, "sites": [["Tl", "4c", 0.0902, 0.25, 0.2292], ["Tl", "4c", 0.1693, 0.25, 0.5454], ["I", "4c", 0.168, 0.25, 0.8534], ["F", "4c", 0.4721, 0.25, 0.0941]]}}, "values": {"formation_energy_eV_per_atom": -1.304, "energy_above_hull_meV_per_atom": 2, "cohesive_energy_eV_per_atom": 3.07, "band_gap_eV": 2.74, "gap_is_direct": false, "least_direct_gap_eV": 2.75, "density_g_per_cm3": 7.82, "volume_Å3_per_atom": 29.45, "magnetic_order": "none", "formation_energy_with_spin_orbit_eV_per_atom": -1.218, "band_gap_with_spin_orbit_eV": 2.33, "least_direct_gap_with_spin_orbit_eV": 2.45, "dimensions_of_bonding": 3, "is_polar": false, "nearest_neighbours_Å": {"Tl–F": 2.48, "Tl–I": 3.48}, "neighbours": {"Tl1": "1 F at 2.48 Å, 5 I (2 at 3.48, 2 at 3.54 and 1 at 4.16 Å) and 5 Tl (2 at 3.56, 1 at 4.10 and 2 at 4.12 Å) [1 more F at 3.14 Å]", "Tl2": "3 F (1 at 2.48 and 2 at 2.71 Å), 5 Tl (2 at 3.56, 2 at 3.84 and 1 at 4.10 Å) and 5 I at 3.58 to 4.16 Å [distorted TlF₃I₅ triangular dodecahedron]", "I": "10 Tl at 3.48 to 4.16 Å", "F": "4 Tl (2 at 2.48 and 2 at 2.71 Å)"}, "lowest_mixture_of_other_formulas": [{"formula": "TlI", "space_group": "Cmcm", "share_of_atoms": 0.5, "formation_energy_eV_per_atom": -0.724, "structure_is_from": "the Materials Project"}, {"formula": "TlF", "space_group": "Pbcm", "share_of_atoms": 0.5, "formation_energy_eV_per_atom": -1.889, "structure_is_from": "the Materials Project"}], "energy_above_that_mixture_meV_per_atom": 2}, "notes_on_the_results": {"notes": ["DFT reaches this structure both by itself and after a learned potential has taken the relaxation's first steps. No distortion of lower symmetry was looked for, except any that an order of spins or orbitals brings, so the crystal may be unstable against one.", "Through its 5 I and 1 F, Tl1 shares faces with 6 Tl, edges with 6 Tl, and corners with 18 Tl (Tl–I–Tl 83 to 176°). Through its 5 I and 3 F, Tl2 shares faces with 8 Tl, edges with 6 Tl, and corners with 16 Tl.", "No moments survive from a start with parallel spins.", "The band gap is indirect, from a point near k = (0, 0, 0.17) to a point near k = (0, 0.4, 0). The least direct gap lies at a point near k = (0, 0.4, 0). Here k is in the reciprocal axes of the conventional cell."], "on_the_method": {"known_error": "On compounds with a large volume per atom in our tests, it missed measured formation enthalpies by 0.06 eV per atom and volumes by 1.7% on average. Its competing phases and elements may have used any of our builds. Put on one zero, their energies agreed within 0.13 meV per atom in nine of ten, but about one magnetic run in fifty ended in another state."}}, "run_times": {"relaxation_and_ground_state": ["The learned potential PET-MAD, first guess at the structure, which DFT may not use (16 atoms): 10 s on 4 vCPUs (AMD EPYC).", "Our DFT code, r²SCAN+rVV10 single point, 3 runs (16 atoms): from 6 s (16 k-points) to 20 s (24 k-points, spin-polarised) on 4 vCPUs (AMD EPYC), summing to 44 s.", "Our DFT code, r²SCAN+rVV10 relaxation, 2 runs (16 atoms): 9 s (96 k-points, 2 steps) and 15 s (24 k-points, 8 steps) on 16 vCPUs (Intel Xeon).", "Our DFT code, r²SCAN+rVV10 relaxation, 2 runs (16 atoms): 9 s (16 k-points, 2 steps) and 16 s (12 k-points, 6 steps) on 4 vCPUs (AMD EPYC).", "Our DFT code, r²SCAN+rVV10 single point with band energies, 3 runs (16 atoms, 24 k-points): from 6 s (bands at 22 k-points) to 14 s (bands at 40 k-points) on 16 vCPUs, summing to 28 s.", "Our DFT code, r²SCAN+rVV10+SOC single point with band energies, 2 runs (16 atoms, 16 k-points): 13 s (bands at 14 k-points) and 13 s (with a search for the band edges over many further k-points) on 16 vCPUs (AMD EPYC).", "Together these used 26 vCPU-minutes."]}}